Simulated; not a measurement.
{"formula": "BeSnSb2", "space_group": "I-42d", "property": "Seebeck coefficient against doping and temperature", "of": {"carriers": "holes"}, "method": {"name": "Boltzmann equation at a constant relaxation time, on r²SCAN's bands with spin–orbit coupling and without rVV10", "program": "The DFT code and BoltzTraP2 26.3.1", "known_error": "In our tests on six undoped semimetals at 300 K, it had the wrong sign in four, and missed the measured coefficients by 9 to 177 μV/K. In later tests with the DFT code on ScAs and WSi₂, whose bands overlap by over 1 eV, it had the right signs, and missed their small coefficients by up to 7 μV/K. In our tests on 18 doped crystals with gaps under 1 eV in r²SCAN, it missed 76 measured coefficients by 24 μV/K in the median, and nine in ten by under 100."}, "notes": ["BoltzTraP2 interpolated the bands from 211 k-points that symmetry leaves distinct, and misses further points near the edges by about 2 meV.", "Each mass is that of one parabolic band with as many holes and the same conductivity or Seebeck coefficient. Those are of the holes alone, and count the undoped crystal's own among them.", "The values without an axis are for grains of all orientations side by side.", "While one sign of carrier conducts, the coefficient depends on how the relaxation time changes with energy, and not on its length. The second set of values has scattering in proportion to the density of states, which in doped crystals missed measurements by more, nearly always falling short, and sometimes had the wrong sign.", "Doping only moves the Fermi level in the static crystal's bands, which is crude at 10²¹ per cm³. Phonon drag and polarons are left out, and whether the crystal can be so doped or so heated isn't calculated.", "The remaining notes are on the crystal's structure and ground state.", "With spin–orbit coupling a gap in r²SCAN+rVV10 is usually too narrow, so it needn't be nearer the real one than the gap without."], "caution": "Some of these results are doubtful; see the notes after them.", "structure": {"cell": {"a": 6.054, "c": 12.141}, "sites": [["Be", "4a", 0, 0, 0], ["Sn", "4b", 0, 0, 0.5], ["Sb", "8d", 0.1978, 0.25, 0.125]], "relaxed_in": "r²SCAN+rVV10", "starting_structure": "a calculated one, made by putting other elements into a structure from the Materials Project or the Crystallography Open Database and relaxing it with the learned potential PET-OMat"}, "values": {"net_doping_per_cm3": [1e+18, 1e+19, 1e+20, 1e+21], "seebeck_coefficient_microvolt_per_K": {"300 K": [70, 174, 67, null], "600 K": [16, 101, 123, null], "900 K": [11, 46, 150, null]}, "seebeck_coefficient_with_scattering_by_density_of_states_microvolt_per_K": {"300 K": [91, 92, 30, null], "600 K": [43, 78, 62, null], "900 K": [36, 50, 79, null]}, "seebeck_coefficient_by_axis_microvolt_per_K": {"a": {"300 K": [32, 170, 67, null], "600 K": [-26, 69, 122, null], "900 K": [-28, 8, 143, null]}, "c": {"300 K": [190, 184, 66, null], "600 K": [165, 195, 125, null], "900 K": [157, 172, 166, null]}}, "conductivity_over_relaxation_time_1e18_per_ohm_m_s": {"300 K": [0.33, 1.1, 9.3, null], "600 K": [1.7, 2.0, 8.9, null], "900 K": [4.1, 4.2, 9.0, null]}, "conductivity_over_relaxation_time_by_axis_1e18_per_ohm_m_s": {"a": {"300 K": [0.38, 1.1, 9.6, null], "600 K": [2.1, 2.2, 9.2, null], "900 K": [4.9, 4.9, 9.4, null]}, "c": {"300 K": [0.24, 0.97, 8.6, null], "600 K": [1.1, 1.5, 8.3, null], "900 K": [2.6, 3.0, 8.3, null]}}, "undoped_seebeck_coefficient_microvolt_per_K": {"300 K": -6, "600 K": 4, "900 K": 7}, "undoped_seebeck_coefficient_with_scattering_by_density_of_states_microvolt_per_K": {"300 K": 64, "600 K": 38, "900 K": 34}, "undoped_seebeck_coefficient_by_axis_microvolt_per_K": {"a": {"300 K": -47, "600 K": -37, "900 K": -33}, "c": {"300 K": 145, "600 K": 159, "900 K": 154}}, "undoped_conductivity_over_relaxation_time_1e18_per_ohm_m_s": {"300 K": 0.32, "600 K": 1.7, "900 K": 4.1}, "undoped_conductivity_over_relaxation_time_by_axis_1e18_per_ohm_m_s": {"a": {"300 K": 0.37, "600 K": 2.1, "900 K": 4.9}, "c": {"300 K": 0.2, "600 K": 1.1, "900 K": 2.6}}, "undoped_carriers_of_each_sign_per_cm3": {"300 K": 1.5e+18, "600 K": 9.5e+18, "900 K": 2.5e+19}, "fermi_level_below_the_valence_band_top_eV": {"300 K": [-0.01, 0.05, 0.19, null], "600 K": [0.0, 0.02, 0.17, null], "900 K": [0.0, 0.02, 0.15, null]}, "conductivity_mass_in_electron_masses": {"300 K": [0.26, 0.27, 0.3, null], "600 K": [0.29, 0.29, 0.32, null], "900 K": [0.32, 0.32, 0.34, null]}, "seebeck_mass_in_electron_masses": {"300 K": [0.34, 0.39, 0.49, null], "600 K": [0.45, 0.46, 0.51, null], "900 K": [0.51, 0.52, 0.55, null]}, "highest_power_factor_over_relaxation_time_1e10_W_per_m_K2_s": {"300 K": 4.4, "600 K": 15, "900 K": 32}, "doping_at_that_power_factor_per_cm3": {"300 K": 4e+19, "600 K": 7e+20, "900 K": 8e+20}, "seebeck_coefficient_at_that_power_factor_microvolt_per_K": {"300 K": 102, "600 K": 54, "900 K": 78}, "with_a_coefficient_of_at_least_100_microvolt_per_K": {"highest_power_factor_over_relaxation_time_1e10_W_per_m_K2_s": {"600 K": 14, "900 K": 30}, "doping_at_that_power_factor_per_cm3": {"600 K": 2e+20, "900 K": 4e+20}, "seebeck_coefficient_at_that_power_factor_microvolt_per_K": {"600 K": 100, "900 K": 100}}, "gap_of_these_bands_eV": 0.06}, "ground_state": {"method": "r²SCAN+rVV10", "program": "dft", "energy_above_hull_meV_per_atom": 0, "magnetic_order": "none"}, "notes_on_the_results": {"notes": ["The undoped crystal's own electrons and holes change the coefficient by 10 μV/K or more up to 10¹⁹ per cm³ at 300 K, up to 10¹⁹ at 600 K and up to 10²⁰ at 900 K, and the second set's often at heavier doping and lower temperature too. Those values hang on the gap, and on giving electrons and holes the same relaxation time. r²SCAN usually makes a gap too narrow. HSE06 gives these bands a gap of 0.37 eV.", "The bands have a gap of 0.06 eV, against a gap of 0.26 eV without spin–orbit coupling. A narrow gap or an overlap can change much with the method, and these results with it.", "Within 0.3 eV of their top, the valence bands have maxima at Γ (one valley) and at Γ (one valley, 0.06 eV lower).", "The undoped values hang on the gap, and the coefficient above all on the assumption that electrons and holes have the same relaxation time. At 300 K the two sets disagree even in its sign, so the bands alone don't settle it.", "A null Seebeck coefficient at one doping is where the Fermi level would lie over 0.5 eV beyond the gap, which wasn't calculated.", "The highest power factor is sought among the dopings of 10¹⁷ to 10²¹ per cm³ that give the coefficient the carriers' own sign, and leave the Fermi level within 0.5 eV of the gap. At 600 and 900 K it is still rising at one of those limits. At 600 and 900 K its coefficient is under 100 μV/K in size, so the carriers' own conduction of heat would leave a poor thermoelectric.", "The remaining notes are on the crystal's structure and ground state.", "In r²SCAN+rVV10, a gap as narrow as this crystal's is often half the real one, or less."]}, "run_times": {"this_property": ["r²SCAN single point, 2 runs (8 atoms): 7 s (75 k-points) and 21 s (200 k-points) on 4 vCPUs (Intel Xeon).", "r²SCAN single point with band energies (8 atoms, 5×5×5 k-mesh, bands at 71 k-points): 8 s on 16 vCPUs (AMD EPYC).", "r²SCAN single point with band energies, 2 runs (8 atoms, 5×5×5 k-mesh): 7 s (bands at 9 k-points) and 15 s (bands at 6 k-points) on 4 vCPUs.", "r²SCAN+SOC single point with band energies, 4 runs (8 atoms, 75 k-points): from 45 s (bands at 27 k-points) to 2.0 min (bands at 86 k-points) on 4 vCPUs (Intel Xeon), summing to 5.2 min.", "BoltzTraP2, band interpolation and Boltzmann transport (8 atoms, 14 bands, 211 irreducible k-points): 11 s on 4 vCPUs (Intel Xeon).", "BoltzTraP2, band interpolation and search for valleys (8 atoms, 14 bands, 211 irreducible k-points): 10 s on 4 vCPUs (Intel Xeon).", "Together these used 28 vCPU-minutes."]}}